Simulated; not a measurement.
{"formula": "Ca2PtAu3Al4", "space_group": "P-4m2", "property": "orbital make-up of the electronic states", "method": {"name": "r²SCAN, with Löwdin's projections of the states", "program": "our DFT code", "known_error": "In our tests on 61 crystals, our DFT code and VASP agreed within 0.05 eV on a centre and 1 point on a share nine times in ten, but another choice of orbitals often changes a share by 10 to 60% of itself, and typically moves a centre by 0.1 eV, or by 0.3 for an early metal's d and 0.7 for a metal's p."}, "notes": ["Our DFT code projects the states on free atoms' orbitals, made orthogonal by Löwdin's method, and our own script averages over energy, so counts and shares are approximate.", "A shell's centre is the mean energy of the middle 80% of its filled states, over all its element's atoms, and its marks are the means around their 10% and 90% points. Its count includes its share of the bonds, so a formally empty shell has one too.", "Energies are from the Fermi level, and states are counted down to −12 eV, or −17 for Al 3p. A shell may have gaps between its marks, so its centre is a mean and needn't be a level. Weight in a distant band can pull a mark far out, and the centre too.", "Densities of states are of both spins, and are converged to about 5%, except beside narrow peaks and in dips. Those at the Fermi level are averaged over about 0.1 eV, so beside a steep edge they take in its tail.", "The rest of the states lies in shells that aren't named, such as most elements' outer s, or in no orbital, as between the atoms. Most metals' empty p shells aren't projected on, so their neighbours' counts and shares take in part of that weight.", "The empty d shell of Ca is projected on for the shares, and not for the counts.", "The d shell of Ca is wide enough to take in part of the neighbours' states, so its weight at the Fermi level can be too high.", "These states are calculated without spin–orbit coupling, which would split Au 5d and Pt 5d."], "structure": {"cell": {"a": 4.34, "c": 10.49}, "sites": [["Ca", "2g", 0, 0.5, 0.2449], ["Pt", "1a", 0, 0, 0], ["Au", "1b", 0.5, 0.5, 0], ["Au", "2g", 0, 0.5, 0.6367], ["Al", "1c", 0.5, 0.5, 0.5], ["Al", "1d", 0, 0, 0.5], ["Al", "2g", 0, 0.5, 0.8775]], "relaxed_in": "r²SCAN", "starting_structure": "a calculated one from the Alexandria database"}, "values": {"filled_shells": {"Pt 5d": {"electrons_per_atom": 9.2, "centre_eV": -3.62, "lower_mark_eV": -5.4, "upper_mark_eV": -2.1}, "Au 5d": {"electrons_per_atom": 9.6, "centre_eV": -5.61, "lower_mark_eV": -6.5, "upper_mark_eV": -4.3}, "Al 3p": {"electrons_per_atom": 2.5, "centre_eV": -3.28, "lower_mark_eV": -7.0, "upper_mark_eV": -0.4}}, "states_at_the_fermi_level_per_eV_per_atom": 0.44, "mean_states_per_eV_per_atom_in_ranges_from_the_fermi_level": {"−1.5 to 0 eV": 0.41, "−0.3 to 0 eV": 0.46, "0 to 0.3 eV": 0.41, "0 to 1.5 eV": 0.36}, "shares_at_the_fermi_level_percent": {"Al 3p": 46, "Ca 3d": 22, "Au 5d": 7, "Pt 5d": 7, "the rest": 19}, "states_at_the_fermi_level_per_eV_per_atom_of_its_element": {"Ca 3d": 0.47, "Pt 5d": 0.29, "Au 5d": 0.097, "Al 3p": 0.51}}, "ground_state": {"method": "r²SCAN", "program": "our DFT code", "energy_above_hull_meV_per_atom": 47, "magnetic_order": "none"}, "notes_on_the_results": {"notes": ["Within 1.5 eV of the Fermi level the density of states, per eV and atom and averaged over about 0.1 eV, is highest (0.48) at −0.25 eV. Within 1.5 eV of the Fermi level it is lowest (0.29) at +1.40 eV."]}, "run_times": {"this_property": ["Our DFT code, r²SCAN single point with density of states, 2 runs (10 atoms, 256 k-points, 1,575-point k-mesh for the density of states): 22 s each on 16 vCPUs (AMD EPYC).", "Of these, the runs added for the analysis of the shells (methods run: r²SCAN) used 5.9 vCPU-minutes.", "Of these, the runs added for the analysis of the Fermi level (methods run: r²SCAN) used 5.9 vCPU-minutes.", "A calculation may also rest on runs that weren't added for it."]}}